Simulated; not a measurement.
{"formula": "NiSO4", "space_group": "Pmn2_1", "property": "lattice thermal conductivity", "of": {"temperature_K": 300}, "method": {"name": "the phonons' Boltzmann equation with three-phonon, four-phonon and isotope scattering but none by spins, and wave-like tunnelling between branches, on forces from r²SCAN+U", "program": "The DFT code, phono3py 4.13 and FourPhonon 1.3, with our own scripts for the force constants", "known_error": "In our test of r²SCAN near 300 K on 44 crystals that are bonded in three dimensions, it lay typically 13% above single crystals' measured values and 50% above polycrystals', and one in ten was off by a factor of 2. None of those was a metal or a magnet, or held hydrogen."}, "notes": ["The crystal is taken as perfectly ordered, and any mixing of its elements on one kind of site, as in a solid solution, would usually lower the conductivity, and greatly if their masses differ widely.", "The conductivity is a mean over directions, for the perfect lattice as it is at 0 K, whether or not that survives to this temperature.", "The force constants were fitted to the forces in 58 randomly displaced supercells, with Born charges found by perturbation theory with PBEsol+U, on the crystal as relaxed in that, with a U of 6.2 eV on Ni.", "The forces are those of the antiferromagnetic state that was calculated, at 0 K. Heat that the spins carry is left out, and so is their scattering of phonons. That scattering would lower the lattice's part, above all where the spins are disordered. In our test at 300 K, MnF₂, MnO and MnTe, and NiO and Fe₂O₃ with a U, came out at 0.7 to 1.4 times their measured conductivities, but Cr₂O₃ at 3.4 times.", "The strongest bonds set the cubic forces' share, which says little of a loosely held atom.", "The carriers' medians are weighted by the heat that each mode carries, and that of the free path needn't be the product of the other two. These medians follow whichever modes still carry the heat, so more scattering can raise them.", "Branches are counted from the lowest at each wavevector.", "The phonons' mesh has 891 wavevectors, and a listed mode's share of the heat is that of all its equivalent wavevectors together. The modes nearest Γ also stand for the longer waves that the mesh misses, so their shares, and those of the lowest frequencies, depend on the mesh.", "Tunnelling between branches is in the conductivity, and is left out of the shares of the heat and of the medians.", "An element's sites are numbered in the order in which the structure lists them.", "The heat capacity and the diffusivity too are the vibrations' alone.", "Wavevectors q are in the reciprocal axes of the conventional cell.", "The remaining notes are on the crystal's structure and ground state.", "In our tests on oxides of divalent Mn or Ni, the gap in r²SCAN with a U was mostly too narrow, by up to 1.8 eV.", "r²SCAN+U can choose the wrong magnetic order, or give one to a crystal that really has none."], "structure": {"cell": {"a": 5.761, "b": 4.707, "c": 4.63}, "sites": [["Ni", "2a", 0, 0.0564, 0], ["S", "2a", 0, 0.6605, 0.4206], ["O", "2a", 0, 0.3658, 0.3295], ["O", "2a", 0, 0.6925, 0.734], ["O", "4b", 0.204, 0.8164, 0.2895]], "relaxed_in": "r²SCAN+U (U = 2.4 eV on Ni)", "starting_structure": "a calculated one from the Open Quantum Materials Database"}, "values": {"conductivity_W_per_m_K": 6.5, "conductivity_by_axis_W_per_m_K": {"a": 6.5, "b": 6.2, "c": 7.0}, "isotopically_pure_conductivity_W_per_m_K": 6.6, "conductivity_in_100_nm_grains_W_per_m_K": 4.5, "conductivity_by_axis_within_one_100_nm_grain_W_per_m_K": {"a": 4.2, "b": 4.5, "c": 4.9}, "frequency_below_which_heat_is_carried_in_100_nm_grains_cm-1": {"50%": 95, "90%": 193}, "percent_of_heat_by_the_lowest_three_branches_in_100_nm_grains": 79, "lattice_thermal_diffusivity_mm2_per_s": 2.5, "isochoric_heat_capacity_MJ_per_m3_K": 2.57, "heat_carriers": {"median_free_path_nm": 28, "median_speed_km_per_s": 3.4, "median_lifetime_ps": 7.6, "percent_of_heat_capacity_that_carries_half_the_heat": 1.1}, "frequency_below_which_heat_is_carried_cm-1": {"50%": 77, "90%": 164}, "percent_of_heat_by_frequency_cm-1": {"0 to 25": 6, "25 to 50": 22, "50 to 75": 18, "75 to 100": 20, "100 to 125": 15, "125 to 150": 6, "150 to 175": 4, "175 to 200": 2, "200 to 225": 2, "over 225": 4}, "percent_of_heat_by_branch": {"1": 32, "2": 25, "3": 28, "4": 3, "5": 2, "6": 1, "7 to 36": 8}, "modes_that_carry_the_most_heat": [{"branch": 3, "at": "q = (1/9, 0, 0)", "equivalent_wavevectors": 2, "frequency_cm-1": 41, "speed_km_per_s": 6.2, "lifetime_ps": 44, "percent_of_heat": 3.1}, {"branch": 3, "at": "q = (0, 0, 1/11)", "equivalent_wavevectors": 2, "frequency_cm-1": 42, "speed_km_per_s": 6.3, "lifetime_ps": 39, "percent_of_heat": 3.0}, {"branch": 1, "at": "q = (1/9, 0, 0)", "equivalent_wavevectors": 2, "frequency_cm-1": 24, "speed_km_per_s": 3.6, "lifetime_ps": 100, "percent_of_heat": 2.6}, {"branch": 3, "at": "q = (1/9, 0, 1/11)", "equivalent_wavevectors": 4, "frequency_cm-1": 59, "speed_km_per_s": 6.2, "lifetime_ps": 18, "percent_of_heat": 2.4}, {"branch": 1, "at": "q = (0, 1/9, 1/11)", "equivalent_wavevectors": 4, "frequency_cm-1": 36, "speed_km_per_s": 3.5, "lifetime_ps": 51, "percent_of_heat": 2.4}, {"branch": 1, "at": "q = (1/9, 1/9, 1/11)", "equivalent_wavevectors": 8, "frequency_cm-1": 42, "speed_km_per_s": 3.5, "lifetime_ps": 27, "percent_of_heat": 2.3}, {"branch": 3, "at": "q = (1/9, 1/9, 0)", "equivalent_wavevectors": 4, "frequency_cm-1": 64, "speed_km_per_s": 6.0, "lifetime_ps": 16, "percent_of_heat": 2.2}, {"branch": 3, "at": "q = (1/9, 1/9, 1/11)", "equivalent_wavevectors": 8, "frequency_cm-1": 76, "speed_km_per_s": 5.8, "lifetime_ps": 8.5, "percent_of_heat": 1.9}], "heat_capacity_weighted_anharmonic_linewidth_percent_of_frequency": 1.6, "cubic_forces_at_classical_thermal_displacements_percent_of_harmonic": 13, "four_phonon_percent_of_heat_carrying_phonons_scattering": 6, "tunnelling_percent_of_conductivity": 3}, "ground_state": {"method": "r²SCAN+U", "program": "dft", "energy_above_hull_meV_per_atom": 49, "magnetic_order": "antiferromagnetic"}, "notes_on_the_results": {"notes": ["The conductivity would be 7% higher without four-phonon scattering, and 1% higher in the relaxation-time approximation.", "Our own correction for the longest sound waves, which phono3py's mesh samples poorly, gives 12% of the conductivity.", "The grains' walls are taken to scatter every phonon. The conductivity in grains includes 0.19 W/(m K) of tunnelling, which was calculated again with the walls' scattering added to the modes' widths. The values by axis within one grain include tunnelling.", "By the fitted force constants, the lowest optical mode at Γ is 148 cm⁻¹, moving the atoms mostly along b, with 77% of its kinetic energy on Ni and 15% on O; and the lowest mode of the waves that double the cell, at q = (1/2, 0, 0), is 95 cm⁻¹, moving the atoms mostly along b, with 45% of its kinetic energy on Ni, 36% on O (18% on O3 and 10% on O1) and 19% on S. A mode can be low because its atoms are heavy, so these shares needn't show which atom is held most loosely.", "A separate calculation of its harmonic spectrum, by frozen waves, found no imaginary mode at its own wavevectors.", "The remaining notes are on the crystal's structure and ground state.", "The crystal lies 49 meV per atom above another structure of this formula, a measured one (COD 2310561) in space group Cmcm."]}, "run_times": {"this_property": ["Drawing of randomly displaced supercells: 3 s on 4 vCPUs (AMD EPYC).", "r²SCAN+U single point, 62 runs (spin-polarised): from 14 s (72 atoms, 2×2×2 k-mesh) to 1.7 min (120 atoms, 6 k-points) on 16 vCPUs, summing to 38 min.", "PBEsol+U single point (24 atoms, 36 k-points, spin-polarised): 17 s on 4 vCPUs (Intel Xeon).", "PBEsol+U single point (24 atoms, 144 k-points, spin-polarised): 9 s on 16 vCPUs (AMD EPYC).", "PBEsol+U relaxation (24 atoms, 36 k-points, spin-polarised, 6 steps): 11 s on 16 vCPUs (Intel Xeon).", "PBEsol+U single point with band energies, 2 runs (24 atoms, 144 k-points, spin-polarised): 18 s (bands at 78 k-points) and 22 s (bands at 32 k-points) on 16 vCPUs.", "PBEsol+U DFPT permittivity and Born charges with their ground state (24 atoms, 36 k-points, further k-points of its own for the field's response, spin-polarised): 52 s on 16 vCPUs (Intel Xeon).", "phono3py and FourPhonon, phonon Boltzmann transport with three-phonon scattering and randomly sampled four-phonon processes, after a fit of force constants to given forces (12 atoms, 891 three-phonon q-points): 5.5 min on 16 vCPUs (AMD EPYC).", "Together these used 12 vCPU-hours."]}}